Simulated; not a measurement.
{"formula": "C11H7ClFN3O", "space_group": "P-1", "property": "band gap", "method": {"name": "HSE06, without phonons or spin–orbit coupling, but for the values that name the coupling", "program": "dft", "known_error": "In our tests on crystals of molecules or rare-gas atoms, HSE06's gap was 2 to 4.6 eV narrower than our G₀W₀'s and 3.8 narrower than one measured band gap, though 0.3 above one edge of absorption."}, "notes": ["Coordinates of k are in the reciprocal axes of the conventional cell."], "structure": {"cell": {"a": 5.526, "b": 8.197, "c": 11.658, "alpha": 103.03, "beta": 93.31, "gamma": 105.1}, "sites": [["C", "2i", 0.037, 0.3752, 0.1545], ["C", "2i", 0.0435, 0.0572, 0.352], ["C", "2i", 0.0439, 0.0777, 0.748], ["C", "2i", 0.0574, 0.5074, 0.2558], ["C", "2i", 0.1465, 0.3519, 0.5732], ["C", "2i", 0.1396, 0.8837, 0.5853], ["C", "2i", 0.1488, 0.4908, 0.6804], ["C", "2i", 0.1895, 0.7542, 0.8807], ["C", "2i", 0.3044, 0.1445, 0.776], ["C", "2i", 0.3761, 0.6223, 0.72], ["C", "2i", 0.3985, 0.7554, 0.8206], ["H", "2i", 0.0851, 0.8692, 0.199], ["H", "2i", 0.193, 0.3717, 0.1031], ["H", "2i", 0.2337, 0.6105, 0.2818], ["H", "2i", 0.243, 0.1123, 0.3823], ["H", "2i", 0.2456, 0.7165, 0.4567], ["H", "2i", 0.4282, 0.1405, 0.1481], ["H", "2i", 0.4667, 0.3807, 0.331], ["O", "2i", 0.3432, 0.3262, 0.5402], ["N", "2i", 0.0877, 0.7445, 0.4859], ["N", "2i", 0.3874, 0.957, 0.6172], ["N", "2i", 0.4697, 0.0887, 0.7124], ["Cl", "2i", 0.4306, 0.3133, 0.9011], ["F", "2i", 0.2061, 0.8846, 0.9774]], "relaxed_in": "r²SCAN+rVV10", "starting_structure": "a measured one from the Crystallography Open Database"}, "values": {"band_gap_eV": 4.15, "gap_type": "indirect", "valence_top_at": "zone-boundary point k = (0.5, 0, 0)", "conduction_bottom_at": "zone-boundary point k = (0.5, −0.5, 0.5)", "least_direct_gap_eV": 4.23, "least_direct_gap_at": "zone-boundary point k = (0.5, −0.5, 0.5)", "band_gap_with_spin_orbit_eV": 4.15}, "ground_state": {"method": "r²SCAN+rVV10", "program": "dft", "energy_above_hull_meV_per_atom": 336, "band_gap_eV": 2.98, "magnetic_order": "none"}, "notes_on_the_results": {"notes": ["Spin–orbit coupling doesn't change the gap in r²SCAN on this structure, and so is taken not to change HSE06's.", "The remaining notes are on the crystal's structure and ground state.", "Its volume ends 6% smaller than in the measured structure from which it began. The calculation leaves out thermal and zero-point expansion."]}, "run_times": {"this_property": ["HSE06 single point with band energies (48 atoms, 24 k-points, bands at 4 k-points): 52 s on 32 vCPUs (Intel Xeon).", "r²SCAN single point, 2 runs (48 atoms): 10 s (24 k-points) and 28 s (105 k-points) on 16 vCPUs (Intel Xeon).", "r²SCAN single point with band energies, 3 runs (48 atoms, 24 k-points): from 15 s (bands at 15 k-points) to 31 s (bands at 110 k-points) on 16 vCPUs (Intel Xeon), summing to 65 s.", "r²SCAN+SOC single point with band energies (48 atoms, 24 k-points, with a search for the band edges over many further k-points): 37 s on 16 vCPUs (Intel Xeon).", "Together these used 65 vCPU-minutes.", "Of these, the runs added for a study of the band edges with spin–orbit coupling (methods run: r²SCAN, r²SCAN+SOC) used 37 vCPU-minutes.", "A calculation may also rest on runs that weren't added for it."]}}